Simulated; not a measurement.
{"formula": "BaZr4S8", "space_group": "R-3m", "property": "band gap", "method": {"name": "HSE06, without phonons or spin–orbit coupling", "program": "dft", "known_error": "In our tests HSE06 closed several narrow gaps, of up to 0.3 eV, and an optical one of 0.75 eV. A zero can also be false where the real crystal has a lower symmetry."}, "notes": ["The calculation keeps the crystal's symmetry, so it could miss a gap that needs orbitals or charges to order, or atoms to pair."], "values": {"band_gap_eV": 0.0}, "structure": {"cell": {"a": 7.285, "c": 22.595}, "sites": [["Ba", "3a", 0, 0, 0], ["Zr", "3b", 0, 0, 0.5], ["Zr", "9d", 0.5, 0, 0.5], ["S", "6c", 0, 0, 0.232], ["S", "18h", 0.1652, 0.8348, 0.5667]], "relaxed_in": "r²SCAN+rVV10", "starting_structure": "a calculated one from the Alexandria database"}, "ground_state": {"method": "r²SCAN+rVV10", "program": "dft", "energy_above_hull_meV_per_atom": 22, "band_gap_eV": 0.0, "magnetic_order": "none"}, "run_times": {"this_property": ["HSE06 single point with band energies (13 atoms, 4×4×4 k-mesh, bands at 2 k-points): 2.2 min on 16 vCPUs (AMD EPYC)."]}}